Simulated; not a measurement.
{"formula": "Na2SrUS4", "space_group": "I-4m2", "property": "Bader charges", "method": {"name": "r²SCAN, with Bader's analysis of the density", "program": "our DFT code", "known_error": "In our tests on over 100 crystals, our DFT code's and VASP's mean charges of an element differed by 0.01 e in the median, and by about 0.3 e at most, in perchlorates, where our DFT code's match a calculation with all the electrons."}, "notes": ["Sites are numbered by element in the order of the structure's list, and are given only where an element's atoms differ by 0.05 e or more.", "A Bader charge is not an oxidation state: in a salt it's usually smaller, and in an alloy it also counts how the atoms share the space.", "Our own script averages the atoms' charges, and gives any maximum of the density on a bond between two like atoms of a non-metal or metalloid to those atoms.", "The values leave out spin–orbit coupling.", "The remaining notes are on the crystal's structure and ground state.", "A partly filled 5f shell has several states in r²SCAN, and a calculation can end in one that is up to 0.1 eV per atom above the lowest, with another gap and another ranking of the magnetic orders.", "The ground state's moments on uranium are the spins alone, without the orbital moments that spin–orbit coupling brings. The real moments on uranium, and their order, may be quite different, or they may vanish.", "r²SCAN puts the filled 5f levels of uranium too high and the empty ones too low, so the real gap may be much wider than r²SCAN's.", "With spin–orbit coupling a gap in r²SCAN is usually too narrow, so it needn't be nearer the real one than the gap without.", "r²SCAN can choose the wrong magnetic order, or give one to a crystal that really has none."], "caution": "The crystal's structure or ground state is in some doubt; see the notes after the results.", "structure": {"cell": {"a": 5.705, "c": 12.072}, "sites": [["Na", "2a", 0, 0, 0], ["Na", "2c", 0, 0.5, 0.25], ["Sr", "2b", 0, 0, 0.5], ["U", "2d", 0, 0.5, 0.75], ["S", "4e", 0, 0, 0.252], ["S", "4f", 0, 0.5, 0.5323]], "relaxed_in": "r²SCAN", "starting_structure": "a calculated one from the Alexandria database"}, "values": {"mean_charges_e": {"Na": 0.86, "Sr": 1.51, "U": 2.14, "S": -1.34}, "charges_of_unlike_sites_e": {"S1": -1.37, "S2": -1.32}, "mean_basin_volumes_Å3": {"Na": 9.7, "Sr": 18.0, "U": 20.5, "S": 34.7}}, "ground_state": {"method": "r²SCAN", "program": "our DFT code", "energy_above_hull_meV_per_atom": 48, "magnetic_order": "ferromagnetic", "kind_of_order_is_decided_in_this_method": false}, "notes_on_the_results": {"notes": ["The remaining notes are on the crystal's structure and ground state.", "The magnetic order is undecided, since an order that lay near or below parallel spins in rougher runs has no final run on this structure."]}, "run_times": {"this_property": ["Our DFT code, r²SCAN single point with Bader charges (16 atoms, 98 k-points, spin-polarised): 97 s on 16 vCPUs (Intel Xeon)."]}}